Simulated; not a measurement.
{"formula": "Pb2RhF7", "space_group": "P2_1/c", "property": "electric field gradients and quadrupole couplings", "method": {"name": "r²SCAN", "program": "dft", "known_error": "In our tests on 74 crystals, 83 quadrupole couplings of various elements lay typically 10% from the measured ones, and within 25% four times in five, though small ones can be far off."}, "notes": ["The gradients are for atoms at rest. Vzz is the tensor's principal value of largest size. A site's number counts its element's sites in the structure's order.", "Spin–orbit coupling is left out, which can move the gradients at and beside Pb. In our tests it moved some heavy elements' by next to nothing, and Bi's in Bi₂Se₃ by over half.", "We haven't compared a gradient at Pb1 and Pb2 with measurement, so the known error doesn't cover it.", "The remaining notes are on the crystal's structure and ground state.", "In our tests on compounds of Rh, Ir, Pd, Pt or Au with oxygen or a halogen, the gap in r²SCAN was typically 30 to 50% narrower than HSE06's, which may itself be too wide.", "With spin–orbit coupling a gap in r²SCAN is usually too narrow, so it needn't be nearer the real one than the gap without."], "caution": "Some of these results are doubtful; see the notes after them.", "structure": {"cell": {"a": 5.58, "b": 11.933, "c": 8.768, "beta": 90.79}, "sites": [["Pb", "4e", 0.2164, 0.2074, 0.05], ["Pb", "4e", 0.2335, 0.5544, 0.1527], ["Rh", "4e", 0.3048, 0.6319, 0.6811], ["F", "4e", 0.0064, 0.7218, 0.7184], ["F", "4e", 0.1059, 0.1045, 0.5079], ["F", "4e", 0.116, 0.0093, 0.1815], ["F", "4e", 0.2137, 0.6647, 0.4664], ["F", "4e", 0.3996, 0.0531, 0.8734], ["F", "4e", 0.4139, 0.5992, 0.8939], ["F", "4e", 0.49, 0.2313, 0.3165]], "relaxed_in": "r²SCAN", "starting_structure": "a measured one from the Crystallography Open Database"}, "values": {"sites": {"Pb1": {"Vzz_1e21_V_per_m2": -11.8, "asymmetry": 0.41}, "Pb2": {"Vzz_1e21_V_per_m2": -10.5, "asymmetry": 0.92}, "Rh": {"Vzz_1e21_V_per_m2": -2.12, "asymmetry": 0.89}, "F1": {"Vzz_1e21_V_per_m2": 12.3, "asymmetry": 0.28, "Vzz_axis": "towards a neighbouring Rh"}, "F2": {"Vzz_1e21_V_per_m2": -5.43, "asymmetry": 0.43, "Vzz_axis": "at 86° to its shortest bond (to Pb)"}, "F3": {"Vzz_1e21_V_per_m2": 14.5, "asymmetry": 0.35, "Vzz_axis": "towards a neighbouring Rh"}, "F4": {"Vzz_1e21_V_per_m2": 13.7, "asymmetry": 0.46, "Vzz_axis": "towards a neighbouring Rh"}, "F5": {"Vzz_1e21_V_per_m2": 13.7, "asymmetry": 0.4, "Vzz_axis": "towards a neighbouring Rh"}, "F6": {"Vzz_1e21_V_per_m2": 13.7, "asymmetry": 0.14, "Vzz_axis": "towards a neighbouring Rh"}, "F7": {"Vzz_1e21_V_per_m2": 12.3, "asymmetry": 0.08, "Vzz_axis": "towards a neighbouring Rh"}}}, "ground_state": {"method": "r²SCAN", "program": "dft", "energy_above_hull_meV_per_atom": 0, "magnetic_order": "none"}, "notes_on_the_results": {"notes": ["By Löwdin's projections, F3's p orbital along the axis of Vzz holds 1.73 electrons, and the two across it 1.94 each on average; F4's p orbital along the axis of Vzz holds 1.73 electrons, and the two across it 1.93 each on average; F5's p orbital along the axis of Vzz holds 1.73 electrons, and the two across it 1.92 each on average. These counts move charge from anions to cations, so they compare only between sites with like neighbours, and to about 0.03 electron. In our tests such counts followed large changes of a gradient, but not always those of about 10%.", "Where the asymmetry is near 1, Vzz's sign and axis say little.", "The remaining notes are on the crystal's structure and ground state.", "The ground state's band edges weren't searched for again with spin–orbit coupling, so its gap with that may be too wide."]}, "run_times": {"this_property": ["r²SCAN single point with electric field gradients (40 atoms, 84 k-points): 28 s on 16 vCPUs (AMD EPYC).", "r²SCAN single point (40 atoms, 84 k-points): 33 s on 16 vCPUs (AMD EPYC).", "Together these used 16 vCPU-minutes."]}}